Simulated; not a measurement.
{"formula": "BiReO4(OH)2", "space_group": "P1", "property": "refractive index and optical absorption", "method": {"name": "r²SCAN with spin–orbit coupling, by independent particles, with the shift that would give HSE06's gap without the coupling, and without excitons, local fields or phonons", "program": "dft", "known_error": "In our tests it missed 15 measured gaps of compounds of Tl, Pb or Bi by 0.4 eV on average, mostly too low, and eight refractive indices were 4% too high."}, "notes": ["Each transition is smeared by 0.1 eV, which limits how well an onset is placed.", "The onsets share the error of HSE06's gap. In our tests on 25 oxides of early transition metals to which it gave 2 to 4 eV, HSE06 missed the measured gap, mostly an edge of absorption, by 0.4 eV on average, and was usually too wide.", "The remaining notes are on the crystal's structure and ground state.", "With spin–orbit coupling a gap in r²SCAN is usually too narrow, so it needn't be nearer the real one than the gap without."], "structure": {"cell": {"a": 5.257, "b": 4.945, "c": 5.926, "alpha": 61.72, "beta": 65.86, "gamma": 63.48}, "sites": [["Bi", "1a", 0, 0, 0], ["Re", "1a", 0.5044, 0.5018, 0.5104], ["O", "1a", 0.0731, 0.72, 0.7663], ["O", "1a", 0.2379, 0.5565, 0.2899], ["O", "1a", 0.3779, 0.1413, 0.7279], ["O", "1a", 0.4545, 0.91, 0.3003], ["O", "1a", 0.6559, 0.4817, 0.7338], ["O", "1a", 0.8179, 0.3141, 0.316], ["H", "1a", 0.2417, 0.3493, 0.3055], ["H", "1a", 0.898, 0.7685, 0.7178]], "relaxed_in": "r²SCAN", "starting_structure": "a calculated one from the Alexandria database"}, "values": {"refractive_index_at_long_wavelengths": 2.28, "electronic_permittivity": 5.18, "refractive_index_at_589_nm": 2.41, "refractive_index_at_589_nm_by_polarisation": {"nearly perpendicular to the bc plane": 2.24, "at 28° from b": 2.42, "at 55° from c": 2.54}, "birefringence_at_long_wavelengths": 0.246, "birefringence_at_589_nm": 0.298, "abbe_number": 12, "onset_of_direct_absorption_at_1_per_μm_eV": 3.2, "onset_above_band_gap_eV": 0.02, "onset_of_direct_absorption_at_10_per_μm_eV": 3.54, "direct_absorption_at_589_nm_per_μm": 0, "efficiency_of_an_ideal_solar_cell_0.5_μm_thick_by_direct_absorption_percent": 2.7}, "ground_state": {"method": "r²SCAN", "program": "dft", "energy_above_hull_meV_per_atom": 32, "magnetic_order": "none"}, "notes_on_the_results": {"notes": ["Every transition is moved up by 0.80 eV, which without the coupling would make the least direct gap 3.48 eV, as in HSE06. The coupling narrows r²SCAN's least direct gap by 0.28 eV, to 2.40 eV, which the shift makes 3.20 eV. It narrows r²SCAN's band gap by 0.27 eV, and the same change turns the 3.45 eV in HSE06 into 3.18 eV.", "Some polarisation reaches 1 per μm at 3.20 eV, and at 3.33 eV all of them do, a spread of 0.13 eV. The first polarisation lies at 9° from c and the last at 55° from a, 87° apart.", "Up to 10 eV, the mean ε₂, smoothed by 0.1 eV, has peaks of 7.3 at 5.0 eV and 4.3 at 7.8 eV.", "Sunlight (AM1.5G) offers 1.1 mA/cm² above the band gap of 3.18 eV, of which a film 500 nm thick on a mirror, with no reflection at its front, absorbs 1.0. With only the radiative loss of a perfect absorber with that gap, a film's efficiency would be 2.7%.", "Without the coupling, by the same functional and shift, absorption would reach 1 per μm at 3.48 eV, which is 0.03 eV above its band gap of 3.45 eV; the spread between polarisations would be 0.13 eV; the index at 589 nm would be 2.36; the Abbe number would be 13.9; a film's efficiency would be 1.3%.", "The remaining notes are on the crystal's structure and ground state.", "Without spin–orbit coupling, a wide gap in r²SCAN of an oxide of Bi is typically within about 10% of the measured edge of absorption."]}, "run_times": {"this_property": ["r²SCAN single point (10 atoms, 80 k-points): 4 s on 4 vCPUs (AMD EPYC).", "HSE06 single point with band energies (10 atoms, 80 k-points, bands at 7 k-points): 9 s on 16 vCPUs (AMD EPYC).", "r²SCAN+SOC single point with band energies (10 atoms, 80 k-points, with a search for the band edges over many further k-points): 15 s on 16 vCPUs (Intel Xeon).", "r²SCAN+SOC single point with independent-particle optics (10 atoms, 100 k-points, 2,700-point k-mesh for the optics, 134 bands): 3.7 min on 16 vCPUs (AMD EPYC).", "r²SCAN single point with independent-particle optics (10 atoms, 100 k-points, 2,700-point k-mesh for the optics, 67 bands): 44 s on 16 vCPUs (AMD EPYC).", "r²SCAN single point with independent-particle optics (10 atoms, 168 k-points, 84-point k-mesh for the optics, 67 bands, k·p interpolation between the k-points): 26 s on 4 vCPUs (AMD EPYC).", "Together these used 80 vCPU-minutes."]}}